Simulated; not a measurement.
{"formula": "HfAuIn2", "space_group": "P4/mmm", "property": "Bader charges", "method": {"name": "r²SCAN, with Bader's analysis of the density", "program": "our DFT code", "known_error": "In our tests on over 100 crystals, our DFT code's and VASP's mean charges of an element differed by 0.01 e in the median, and by about 0.3 e at most, in perchlorates, where our DFT code's match a calculation with all the electrons."}, "notes": ["A Bader charge is not an oxidation state: in a salt it's usually smaller, and in an alloy it also counts how the atoms share the space.", "Our own script averages the atoms' charges, and gives any maximum of the density on a bond between two like atoms of a non-metal or metalloid to those atoms.", "Electrons between the atoms, as in an electride, count as an atom's unless the density has a maximum there.", "The values leave out spin–orbit coupling."], "values": {"mean_charges_e": {"Hf": 1.39, "Au": -1.21, "In": -0.09}, "mean_basin_volumes_Å3": {"Hf": 15.8, "Au": 24.4, "In": 20.4}}, "structure": {"cell": {"a": 4.374, "c": 4.239}, "sites": [["Hf", "1a", 0, 0, 0], ["Au", "1c", 0.5, 0.5, 0], ["In", "2e", 0, 0.5, 0.5]], "relaxed_in": "r²SCAN", "starting_structure": "a calculated one from the Alexandria database"}, "ground_state": {"method": "r²SCAN", "program": "our DFT code", "energy_above_hull_meV_per_atom": 92, "magnetic_order": "none"}, "run_times": {"this_property": ["Our DFT code, r²SCAN single point with Bader charges (4 atoms, 2,592 k-points): 26 s on 4 vCPUs (Intel Xeon)."]}}